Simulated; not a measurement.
{"step": "CH3C(C)CHC(CH3)CHO* + O* → CH3C(C)CHC(CH3)CO* + OH*", "face": "Ru(0001)", "about": "Part of a network of reactions for the thermal atomic layer deposition of Ru on itself. The slab was cut from the crystal at rev-vdW-DF2's lattice (a = 2.711, c = 4.276 Å), and is 6.4 Å thick, with its lowest 50% of atoms held. In rev-vdW-DF2's tests of this slab with Cl, CO and an adatom, a finer k-mesh than the energies' moved an energy of adsorption by up to 0.01 eV (0.5%), a wider cell (where the site was the same) by 0.01 eV (0.6%), and more held layers by 0.07 eV (3.3%), where the percentages are of those energies' mean size.", "method": "Plane-wave PAW DFT in our DFT code. rev-vdW-DF2 made the structures and vibrations, from starts that learned potentials proposed, and r²SCAN+rVV10, optB88-vdW and RPBE are single points on those structures. optB88-vdW is close kin to rev-vdW-DF2, so their agreement shows little, and RPBE has no dispersion, so it binds large fragments too weakly. A star marks what is adsorbed. Each fragment is alone in its cell on a clean face, where a film that grows is crowded and rough. Energies are electronic, with no zero-point energy unless they say so. The slab is Ru64, with its lowest 32 atoms held, in a cell of 1.02 nm² by 25 Å, with a dipole correction. Its k-mesh is 2×2 shifted for structures and 3×3 shifted for energies, which are extrapolated from a Gaussian smearing of 0.2 eV. Each energy had a search for lower electronic states. rev-vdW-DF2's also tested for a magnet, and the other methods have spin only where it found one. Wavenumbers are with the slab held still, so by the reduced mass the stretch of a bond to one of its atoms is too low, by up to about half where that atom is much the lighter. Reactants and products are each at their lowest found, and apart, from runs that aren't among those timed here. Atoms count as bonded within 1.22 times the sum of their covalent radii plus 0.1 Å, and hollows of different stacking aren't told apart.", "search": "The learned potential PET-MAD began 18 scans and 40 guesses with the bonds half made, and refined the lowest, which it also tried at 24 other places. Another learned potential climbed from 32 copies of the lowest tops. DFT tried 2 of the lowest paths, and a lower one may exist. Moves between sites and conformers are taken to be faster than the step. One calculator jumped between all these structures, which is the likely cause of any warning on its trajectory's energy.", "known_errors": ["Against 15 barriers of small molecules on Ru, Rh, Ir and NiAl, derived from measurements (three are those of functionals that match molecular beams, one of them RPBE), the mean absolute error was 0.41 eV (46% of the mean size) in rev-vdW-DF2, 0.50 (55%) in r²SCAN+rVV10, 0.35 (39%) in optB88-vdW and 0.16 (18%) in RPBE. On average rev-vdW-DF2 put the 7 from the gas 0.56 eV (77%) too low, the 5 splittings on the surface 0.29 eV (31%) too low and the 3 recombinations 0.28 eV (22%) too high. In rev-vdW-DF2, 29 differences between them of over 0.2 eV (0.87 on average) were 58% off, and 86% had the right sign. So rev-vdW-DF2 missed our pass mark (0.2 eV and 25%, with differences under 50% off and 85% right in sign). RPBE met it. Trends between faces are barely tested. No measured case had a halogen, a precursor or a large ligand, or was on Mo or a silicide.", "A random 162 steps were searched again on PET-MAD alone, about three times as hard and from another seed. In rev-vdW-DF2 its top was over 0.1 eV lower (about 14% of a typical barrier) in 24, and that much higher in 11. Only 10 of the lower ones were converged saddles that lead to the products, and those were at most 0.5 eV lower.", "As a test of the program alone, VASP made r²SCAN+rVV10 single points on the same structures for 1099 steps of smaller fragments without spin. Its barriers differed from our DFT code's by a mean 0.004 eV (0.6% of their mean size), and by at most 0.03."], "outcome": "The top is a saddle that was converged on DFT's forces, with a negative curvature along its mode. DFT relaxations from its two sides gave the structures before and after it. Those could stop at 0.05 eV/Å, so either may be a shelf and no true minimum.", "top_above_the_reactants_eV": {"rev-vdW-DF2": 1.56, "r²SCAN+rVV10": 1.72, "optB88-vdW": 1.69, "RPBE": 1.57, "range": "0.16 eV, 10% of their mean size (0.16 eV without RPBE)"}, "reaction_energy_eV": {"rev-vdW-DF2": 0.04, "r²SCAN+rVV10": 0.07, "optB88-vdW": 0.1, "RPBE": -0.03, "range": "0.13 eV, of values near zero (0.06 eV without RPBE)", "signs": "too near zero to tell"}, "rates": {"about": "By transition-state theory, at kT/h over the highest in free energy of the top and the two sides, with no tunnelling, diffusion or count of equivalent paths. Where two fragments meet, a constant is per site, and is to be multiplied by both coverages. The adsorbate's atoms vibrate harmonically on a rigid slab, with imaginary modes and those under 50 cm⁻¹ raised to that, which understates the entropy of what is loosely bound.", "°C": [200, 300, 400], "forward": {"rev-vdW-DF2_zero_point_change_to_the_top_eV": -0.21, "rev-vdW-DF2_prefactor_over_the_top_at_300_°C_per_s": "9.1e+12", "log10_rate_constant_per_s": {"rev-vdW-DF2": [-1.5, 1.1, 2.9], "r²SCAN+rVV10": [-3.2, -0.3, 1.7], "optB88-vdW": [-2.9, -0.1, 1.9], "RPBE": [-1.6, 1.0, 2.9], "range": [1.7, 1.4, 1.2], "range_without_RPBE": [1.7, 1.4, 1.2]}}, "backward": {"rev-vdW-DF2_zero_point_change_to_the_top_eV": -0.17, "rev-vdW-DF2_prefactor_over_the_top_at_300_°C_per_s": "3.7e+12", "log10_rate_constant_per_s": {"rev-vdW-DF2": [-1.8, 0.8, 2.5], "r²SCAN+rVV10": [-3.3, -0.5, 1.5], "optB88-vdW": [-2.5, 0.1, 2.0], "RPBE": [-2.7, 0.0, 1.9], "range": [1.5, 1.3, 1.0], "range_without_RPBE": [1.5, 1.3, 1.0]}}}, "in_rev-vdW-DF2": {"apart": {"CH3C(C)CHC(CH3)CHO*": "C to 3 Ru; C to 1 Ru (×4); O to 2 Ru", "O*": "O to 3 Ru", "CH3C(C)CHC(CH3)CO*": "C to 3 Ru (×2); C to 1 Ru (×3); O to 1 Ru", "OH*": "O to 3 Ru"}, "along_the_path": {"before": {"eV_against_the_top_on_the_structures_mesh": -0.86, "parting_C14–H15_Å": 1.12, "forming_H15–O17_Å": 2.29, "bonded": "C to 3 Ru; C to 1 Ru (×3); C to 2 Ru; O to 1 Ru; O to 3 Ru"}, "top": {"eV_against_the_top_on_the_structures_mesh": 0.0, "parting_C14–H15_Å": 1.58, "forming_H15–O17_Å": 1.4, "bonded": "C to 3 Ru; C to 1 Ru (×3); C to 2 Ru; H to 1 Ru; O to 1 Ru; O to 3 Ru"}, "after": {"eV_against_the_top_on_the_structures_mesh": -1.02, "parting_C14–H15_Å": 3.07, "forming_H15–O17_Å": 0.98, "bonded": "C to 3 Ru (×2); C to 1 Ru (×3); O to 1 Ru; O to 2 Ru"}}, "at_the_top": {"bonds_to_the_slab_Å": {"C1–Ru(s)": [2.01, 2.04, 2.07], "C2–Ru(s)": [2.18], "C7–Ru(s)": [2.23], "C9–Ru(s)": [2.25], "C14–Ru(s)": [2.19, 2.29], "H15–Ru(s)": [1.78], "O16–Ru(s)": [2.12], "O17–Ru(s)": [2.08, 2.12, 2.17]}, "own_bonds_Å": {"C1–C2": 1.44, "C2–C3": 1.5, "C2–C7": 1.47, "C7–C9": 1.48, "C9–C10": 1.51, "C9–C14": 1.45, "C14–O16": 1.31}, "bader_charge_e": -1.79, "bader_charges_e": {"C1": -0.51, "C2": -0.05, "C3": 0.04, "C7": -0.15, "C9": -0.08, "C10": 0.03, "C14": 0.4, "O16": -1.03, "O17": -0.88}, "work_function_eV": {"clean": 5.3, "with_it": 4.64}, "d_band_centre_of_the_bonded_atoms_when_clean_eV": -1.46, "largest_move_of_a_slab_atom_Å": 0.12, "wavenumbers_cm-1": "1522i 116 142 147 168 184 204 224 251 254 277 284 306 347 386 423 447 470 504 517 532 590 650 762 823 881 922 965 991 1003 1006 1109 1166 1184 1257 1297 1301 1351 1352 1410 1412 1422 1430 1519 2608 2912 2926 2974 2996 3028 3033", "structure_Å": "C1 0.00 0.00 1.29; C2 -0.06 1.15 2.16; C3 -1.10 1.32 3.23; H4 -0.75 0.78 4.13; H5 -2.06 0.88 2.93; H6 -1.26 2.37 3.51; C7 1.01 2.12 1.94; H8 2.05 1.68 2.04; C9 0.99 3.58 2.21; C10 1.97 4.13 3.21; H11 1.62 3.92 4.24; H12 2.08 5.22 3.11; H13 2.96 3.66 3.09; C14 -0.10 4.42 1.75; H15 -1.52 3.73 1.80; O16 -0.17 5.69 2.07; O17 -2.78 3.21 1.50; Ru(s) -1.45 -0.76 0.09; Ru(s) 1.40 -0.77 0.07; Ru(s) -0.05 1.64 0.04; Ru(s) 1.33 3.97 0.03; Ru(s) -1.38 3.96 0.03; Ru(s) -0.05 6.34 0.05; Ru(s) -4.08 3.97 0.06; Ru(s) -2.79 1.68 0.02"}}, "run_times": ["a search for a fragment's poses with the learned potential PET-MAD (80 atoms): 501 s on 16 vCPUs (AMD EPYC).", "a search for a step's saddles with the learned potential PET-MAD (81 atoms): 1,455 s on 16 vCPUs (AMD EPYC).", "rev-vdW-DF2 search for a saddle and its ends in our DFT code, with the learned potential PET-MAD choosing the steps (81 atoms): 3,549 s on 16 vCPUs (AMD EPYC).", "rev-vdW-DF2 relaxation of a slab in our DFT code (64 atoms): 29 s on 16 vCPUs (AMD EPYC).", "rev-vdW-DF2 single point on a slab in our DFT code, with a search for lower electronic states, 3 runs (64 to 81 atoms): 18 to 319 s each on 16 vCPUs (AMD EPYC).", "r²SCAN+rVV10 single point on a slab in our DFT code, with a search for lower electronic states, 2 runs (64 to 81 atoms): 115 to 215 s each on 16 vCPUs (AMD EPYC).", "optB88-vdW single point on a slab in our DFT code, with a search for lower electronic states, 2 runs (64 to 81 atoms): 35 to 51 s each on 16 vCPUs (AMD EPYC).", "RPBE single point on a slab in our DFT code, with a search for lower electronic states, 2 runs (64 to 81 atoms): 31 to 57 s each on 16 vCPUs (AMD EPYC).", "searches for saddles and their ends with a learned potential, and not DFT (81 atoms): 19 s on one shared H100.", "rev-vdW-DF2 force constants of an adsorbate by finite differences in our DFT code, 3 runs (81 atoms): 550 to 762 s each on 16 vCPUs (AMD EPYC)."]}